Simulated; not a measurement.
{"formula": "Ca3ZrSi2O9", "space_group": "P2_1/c", "property": "point defect", "of": {"defect": "Ho on Ca's site", "site": ["Ca", "4e", 0.1183, 0.1721, 0.0883]}, "method": {"name": "HSE06 supercell at one k-point, with the atoms held where r²SCAN left them after a search in PBEsol, and corrected for its size, with the 4f electrons of Ho held in the core, as many as Ho³⁺ has", "program": "VASP 6.6.1, with our DFT code for the band gap and the permittivities, and pydefect 0.10.1 for the correction", "known_error": "This sort of defect wasn't checked systematically, but donors' levels deeper than 0.1 eV were 0.3 eV from measured ones on average, and anion vacancies' 0.5 eV; any level at which the 4f shell of Ho gains or loses an electron is missing, and so is any charge that needs one."}, "notes": ["Charges from +1 to −1 were calculated, in a supercell of 120 atoms whose images lie 12.6 Å apart. There, at one mean-value k-point, away from Γ, VASP relaxed twelve defect structures with PBEsol, and then, with r²SCAN, the best at each charge that the defect held. A relaxation stops, often at its first step in the second functional, once it is predicted to gain under 4 meV more in the first or 8 meV in the second, and that gain is counted. One that runs out of steps may have up to 50 meV left. The size correction (after Kumagai and Oba) uses a static permittivity of 10.1 to 12.6 by axis. Of three sites it is on the one that is lowest at a charge of +1, by 0.05 and 0.08 eV in PBEsol. Its other charges were started only there, and on another site its levels may differ.", "The 4f electrons of Ho are held in the core, so any band edge, level or trapping that they would bring is left out.", "Only the nearest neighbours are listed, so longer bonds may be left out.", "The remaining notes are on the crystal's structure and ground state.", "The gap in r²SCAN is typically 20 to 30% too narrow, by our tests."], "caution": "Some of these results are doubtful; see the notes after them.", "structure": {"cell": {"a": 7.374, "b": 10.181, "c": 10.425, "beta": 91.09}, "sites": [["Ca", "4e", 0.1183, 0.1721, 0.0883], ["Ca", "4e", 0.3646, 0.0788, 0.3871], ["Ca", "4e", 0.3732, 0.6955, 0.4003], ["Zr", "4e", 0.1228, 0.5643, 0.1149], ["Si", "4e", 0.1674, 0.6234, 0.6833], ["Si", "4e", 0.4017, 0.1352, 0.809], ["O", "4e", 0.0856, 0.0047, 0.2532], ["O", "4e", 0.095, 0.111, 0.511], ["O", "4e", 0.1063, 0.7363, 0.2436], ["O", "4e", 0.1418, 0.6191, 0.5308], ["O", "4e", 0.3061, 0.5002, 0.2631], ["O", "4e", 0.3425, 0.6083, 0.0154], ["O", "4e", 0.3557, 0.235, 0.2246], ["O", "4e", 0.3792, 0.1679, 0.9585], ["O", "4e", 0.3834, 0.6063, 0.7265]], "relaxed_in": "r²SCAN", "starting_structure": "a measured one from the Crystallography Open Database"}, "values": {"host_band_gap_eV": 6.33, "stable_charges": [1, 0], "further_charges_may_be_stable": true, "transition_levels": [{"charges": "+1/0", "above_valence_band_eV": 5.6, "below_conduction_band_eV": 0.73}]}, "ground_state": {"method": "r²SCAN", "program": "our DFT code", "energy_above_hull_meV_per_atom": 0, "magnetic_order": "none"}, "notes_on_the_results": {"notes": ["VASP then ran HSE06 on two of the defect's structures and on the perfect cell, with the atoms held. Those are the states that were stable in r²SCAN or might become so, and the hybrid hasn't tested any other charge. The valence-band top is the perfect cell's highest level, moved by r²SCAN's step from its k-point to the true top, and the gap of 6.3 eV is HSE06's by our DFT code.", "As the Fermi level rises through the gap, the defect's charge goes from +1 to 0. (+1/0) lies 5.60 eV above the valence-band top and 0.73 eV below the conduction-band bottom. No negative state was found to be stable in the gap (but no starting structure put a second electron into the first one's distortion).", "Counting from the valence-band top, the study from r²SCAN's energies, in the same gap, has (+1/0) at 4.90 eV. That study's energy at a charge of 0 isn't plain r²SCAN's, whose self-interaction tends to spread a carrier. The trapped electron's energy is taken from its orbital, as calculated in the same structure without that carrier.", "At a charge of +1, it has 6 O at 2.23 to 2.40 Å, where Ca had 6 O at 2.32 to 2.52 Å. At a charge of 0, with one unpaired electron and 80% of the atoms' spin on one Zr, it has 6 O at 2.19 to 2.43 Å, where Ca had 6 O at 2.32 to 2.52 Å.", "With self-interaction taken out, the study in r²SCAN traps an electron 1.43 eV from the conduction-band bottom, at a charge of 0. Methods can differ by half an eV or more on such a carrier, even on one structure.", "HSE06 often makes so wide a gap too narrow, by a few tenths of an eV or, in the widest, by over 2 eV, so levels may lie further from one edge or both than is given, and one just inside the true gap may be missed."]}, "run_times": {"this_property": ["Our DFT code, r²SCAN single point (60 atoms, 12 k-points): 11 s on 16 vCPUs (AMD EPYC).", "Our DFT code, HSE06 single point with band energies (60 atoms, 12 k-points, bands at 4 k-points): 5.7 min on 32 vCPUs (AMD EPYC).", "Our DFT code, r²SCAN single point with band energies (60 atoms, 36 k-points, bands at 4 k-points): 20 s on 16 vCPUs (AMD EPYC).", "Our DFT code, r²SCAN DFPT Γ-point phonons, permittivity and Born charges with their ground state (60 atoms, 12 k-points, further k-points of its own for the field's response): 5.7 min on 16 vCPUs (AMD EPYC).", "pydefect, finite-size charge corrections, 21 runs: 2 to 5 s each on 4 vCPUs, summing to 69 s.", "Its runs, timed or not, include those on the perfect crystal, and the semilocal search for the defect's structures."]}}